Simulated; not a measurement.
{"formula": "K2GeAs2", "space_group": "Ibam", "property": "point defect", "of": {"defect": "interstitial Ge"}, "method": {"name": "HSE06 supercell at one k-point, with the atoms held where r²SCAN+rVV10 left them after a search in PBEsol, and corrected for its size", "program": "VASP 6.6.1, with our DFT code for the band gap and the permittivities, and pydefect 0.10.1 for the correction"}, "notes": ["Charges from +4 to −2 were calculated, in a supercell of 50 atoms whose images lie 12.3 Å apart. There, at one mean-value k-point, away from Γ, VASP relaxed 26 defect structures with PBEsol, and then, with r²SCAN+rVV10, the best at each charge that the defect held. A relaxation stops, often at its first step in the second functional, once it is predicted to gain under 4 meV more in the first or 8 meV in the second, and that gain is counted. One that runs out of steps may have up to 50 meV left. The size correction (after Kumagai and Oba) uses a static permittivity of 7.2 to 16.5 by axis.", "Each charge's spin was chosen at a k-point that splits degenerate levels, and in PBEsol unless another came close there, so a higher one may be the true one. Only its likeliest places were calculated, so a lower one may have been missed. Only the nearest neighbours are listed, so longer bonds may be left out."], "caution": "The crystal's structure or ground state is in some doubt; see the notes after the results.", "structure": {"cell": {"a": 6.957, "b": 13.291, "c": 6.528}, "sites": [["K", "8j", 0.1662, 0.3575, 0], ["Ge", "4a", 0, 0, 0.25], ["As", "8j", 0.1736, 0.1039, 0]], "relaxed_in": "r²SCAN+rVV10", "starting_structure": "a measured one from the Crystallography Open Database"}, "values": {"host_band_gap_eV": 1.57, "stable_charges": [2, 1, 0, -1], "transition_levels": [{"charges": "+2/+1", "above_valence_band_eV": 0.43, "below_conduction_band_eV": 1.15}, {"charges": "+1/0", "above_valence_band_eV": 0.7, "below_conduction_band_eV": 0.87}, {"charges": "0/-1", "above_valence_band_eV": 1.2, "below_conduction_band_eV": 0.38}]}, "ground_state": {"method": "r²SCAN+rVV10", "program": "our DFT code", "energy_above_hull_meV_per_atom": 0, "magnetic_order": "none"}, "notes_on_the_results": {"notes": ["VASP then ran HSE06 on five of the defect's structures and on the perfect cell, with the atoms held. Those are the states that were stable in r²SCAN or might become so, and the hybrid hasn't tested any other charge. The valence-band top is the perfect cell's highest level, moved by r²SCAN's step from its k-point to the true top, and the gap of 1.6 eV is HSE06's by our DFT code.", "As the Fermi level rises through the gap, the defect's charge goes from +2 to +1, then 0, then −1. (+2/+1) lies 0.43 eV above the valence-band top and 1.15 eV below the conduction-band bottom. (+1/0) lies 0.70 eV above the valence-band top and 0.87 eV below the conduction-band bottom. (0/−1) lies 1.20 eV above the valence-band top and 0.38 eV below the conduction-band bottom.", "Counting from the valence-band top, the study from r²SCAN+rVV10's energies, in the same gap, has (+2/+1) at 0.33 eV; (+1/0) at 0.66 eV; (0/−1) at 1.08 eV.", "At a charge of +2, it has 4 As at 2.72 Å and 2 K at 3.19 Å. At a charge of +1, with one unpaired electron, it has 4 As at 2.73 Å and 4 K at 3.22 to 3.27 Å. At a charge of 0, it has 2 As at 2.49 Å and 1 Ge at 2.88 Å. At a charge of −1, with one unpaired electron and 43% of the atoms' spin on one Ge, it has 1 As at 2.35 Å and 1 Ge at 2.41 Å, and 2 As atoms have moved 0.7 to 0.9 Å away from it.", "The remaining notes are on the crystal's structure and ground state.", "At its size, the gap in r²SCAN+rVV10 is typically 20 to 40% too narrow, by our tests, and can be under half the real one."], "on_the_method": {"known_error": "This sort of defect wasn't checked systematically, but donors' levels deeper than 0.1 eV were 0.3 eV from measured ones on average, and anion vacancies' 0.5 eV."}}, "run_times": {"this_property": ["Our DFT code, r²SCAN single point, 2 runs (10 atoms): 6 s (32 k-points) and 16 s (128 k-points) on 4 vCPUs (AMD EPYC).", "Our DFT code, r²SCAN single point with band energies, 3 runs (10 atoms, 32 k-points): from 12 s (bands at 17 k-points) to 22 s (bands at 61 k-points) on 4 vCPUs (AMD EPYC), summing to 46 s.", "Our DFT code, HSE06 single point with band energies (10 atoms, 48 k-points, bands at 2 k-points): 22 min on 16 vCPUs (Intel Xeon).", "Our DFT code, r²SCAN single point with band energies (10 atoms, 75 k-points, bands at 4 k-points): 14 s on 4 vCPUs (Intel Xeon).", "Our DFT code, r²SCAN DFPT Γ-point phonons, permittivity and Born charges with their ground state (10 atoms, 75 k-points, further k-points of its own for the field's response): 53 s on 16 vCPUs (Intel Xeon).", "pydefect, finite-size charge corrections, 30 runs: 2 to 3 s each on 4 vCPUs, summing to 62 s.", "Its runs, timed or not, include those on the perfect crystal, and the semilocal search for the defect's structures."]}}